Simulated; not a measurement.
{"formula": "CaIr3Si7", "space_group": "R-3c", "property": "surface energy and work function", "of": {"face": "(1 1 -2 3)", "terminations": ["Ca, with Si at 0.29 Å beneath it as cut", "Si, with Si at 0.13 Å and 2 Si at 0.36 Å beneath it as cut"]}, "method": {"name": "r²SCAN on a slab", "program": "dft", "known_error": "In our r²SCAN tests, work functions were 0.2 eV too low on average and up to 0.7 (37 faces of 16 crystals), and five elements' mean surface energies within 21% of measurement; compounds' are untested."}, "notes": ["The surface stress is rough: in our test on one face of a metal, it went from 0.8 to 1.9 N/m with the mesh and the thickness.", "The cut breaks 13.9 Ca–Si (3.12 to 3.19 Å), 11.9 Ir–Si (2.44 to 2.52 Å), 4.9 Ca–Ir (3.07 Å) and 4.0 Si–Si (2.57 Å) bonds per nm², for the two new faces together.", "The slab's two sides differ, so its energy and stress are their means, and any pair of numbers is in the order of the terminations.", "The slab is bare and stoichiometric. A learned potential (PET-OMat) chose its cut and starting positions, from which r²SCAN relaxed it, with its middle held. A reconstruction may have been missed, and no other thickness was tried.", "The values leave out spin–orbit coupling."], "caution": "Some of these results are doubtful; see the notes after them.", "structure": {"cell": {"a": 7.601, "c": 20.002}, "sites": [["Ca", "6b", 0, 0, 0], ["Ir", "18e", 0.3206, 0, 0.25], ["Si", "6a", 0, 0, 0.25], ["Si", "36f", 0.0129, 0.2016, 0.1372]], "relaxed_in": "r²SCAN", "starting_structure": "a calculated one from the Materials Project", "slab": {"atoms": 88, "thickness_A": 13.2, "surface_cell": {"a": 7.98, "b": 13.16, "gamma": 74.0}}}, "values": {"mean_surface_energy_J_per_m2": 1.43, "work_function_eV": [3.66, 4.69], "mean_tensile_surface_stress_averaged_over_directions_N_per_m": 2.2, "outer_atoms_move_out_from_slab_middle_A": [{"Ca": 0.02}, {"Si": -0.39}]}, "ground_state": {"method": "r²SCAN", "program": "dft", "energy_above_hull_meV_per_atom": 0, "magnetic_order": "none"}, "notes_on_the_results": {"notes": ["Relaxing forms new Ir–Si bonds of 2.41 Å in place of severed ones.", "It moves Si atoms by up to 1.3 Å, so the values are of a face that has rearranged, and may no longer end as it was cut.", "Another cut of this face gives 1.51 J/m², as the mean of its two sides."]}, "run_times": {"this_property": ["The learned potential PET-OMat, first guess at the structure, which DFT may not use (22 atoms): 16 s on 4 vCPUs (AMD EPYC).", "The learned potential PET-OMat, screening and relaxations of candidate slabs, 3 runs (at most 112 atoms): from 2.3 min (1 face) to 6.6 min (14 faces) on 16 vCPUs (AMD EPYC), summing to 12 min.", "r²SCAN relaxation in a fixed cell, 7 runs (cell with vacuum): from 27 s (44 atoms, 25 k-points, 5 steps) to 4.4 min (88 atoms, 15 k-points, 7 steps) on 16 vCPUs (AMD EPYC), summing to 17 min.", "r²SCAN single point, 12 runs: from 28 s (22 atoms, 640 k-points) to 5.4 min (88 atoms, 35 k-points, cell with vacuum) on 16 vCPUs (AMD EPYC), summing to 30 min.", "Together these used 16 vCPU-hours.", "These runs were for 7 cuts of its faces together."]}}